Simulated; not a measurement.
{"material": "amorphous SiO₂/largely crystalline HfO₂ with an oxide layer of 75% Ac and 25% Mg", "family": "dipole layers between amorphous silica and largely crystalline hafnia", "design": {"dopant": "Mg", "codopant": "Ac", "share": 75}, "added_cations_1e14_per_cm2": {"Ac": 5.44, "Mg": 1.81}, "method": "Learned potentials made this structure. NEP89 quenched the two films, and PET-MAD relaxed them, and then, with every mass set to 25 u, melted the middle of the stack at 5000 K, held it at 3200 K for 4.5 ps, cooled it to 1400 K in 9 ps and then to 100 K, and relaxed it. r²SCAN at 500 eV (PAW, Γ point, dipole correction) then relaxed it for up to 12 steps, towards 0.12 eV/Å. Atoms tagged 0 stayed where the potentials put them, and those tagged 2 moved as one body. The undoped stacks' and crystalline oxides' values were calculated beforehand in the DFT code, with the same PAW files. A threshold shift is the vacuum step of a blank, which is the same stack with a layer of HfO₂, less this stack's.", "check_against_measurements": "This method missed its check: for six elements, differences between mean shifts were 0.32 V off, where 0.25 was allowed and predicting no change gives 0.44. That supports a large change's direction, and not its size. The other quantities are unchecked. No measured shift was compared for Ac.", "limits": "There is no silicon channel, gate metal or fixed charge, and the layer was put at the interface by hand. The potentials have no explicit long-range electrostatics. PET-MAD's energies favour large dipoles more than r²SCAN's do, so it probably exaggerates differences between layers. The slab's free faces can set its gap. The melt's height is fixed by an assumed volume for each oxide, which the added thickness mostly repeats.", "note": "This is one small glass. Its step scatters from glass to glass by 0.6 to 1.2 V, depending on the layer, so only the mean of many is a prediction. A state's shares are as the DFT code divides it among the atoms, and another division would give other shares.", "zero_of_the_shifts": "The blank only adds HfO₂ to HfO₂, which should shift nothing, yet its vacuum step lies 0.26 ± 0.05 V from that of the stack with no layer, for an unknown cause. So the zero of these shifts is unsure by about that much, and those from the blank were mostly more negative than the measured ones.", "threshold_shift_of_all_cells_V": {"mean": -0.437, "standard_error": 0.076, "cells": 127, "mean_from_the_stack_with_no_layer": -0.168}, "r2SCAN": {"vacuum_step_hafnia_less_silica_eV": -0.422, "slab_gap_eV": 4.219, "highest_filled_state_shares": {"O": 0.95, "Si": 0.0, "Hf": 0.05, "Ac": 0.0, "Mg": 0.0}, "lowest_empty_state_shares": {"O": 0.54, "Si": 0.06, "Hf": 0.31, "Ac": 0.07, "Mg": 0.02}, "threshold_shift_V": -1.505, "largest_force_left_eV_per_angstrom": 0.117, "dopants": {"Ac": {"effective_coordination_number": 5.62, "oxygen_bond_angstrom": 2.545, "share_of_its_oxygens_on_Si": 0.52, "share_of_its_oxygens_on_Hf": 0.55}, "Mg": {"effective_coordination_number": 3.82, "oxygen_bond_angstrom": 1.996, "share_of_its_oxygens_on_Si": 0.88, "share_of_its_oxygens_on_Hf": 0.25}}, "Si_O_Si_bridges": 40, "oxygens_on_one_Si": 16, "O_O_bonds": 0}, "structure_from_the_learned_potentials": {"cell_angstrom": [10.5, 10.5, 29.0], "elements": "O O O O Si O O Si Si Si O O Si O O O O Si Si O O O O O Si Si O Si O O O O O Si Si Si O Si Si Si Si O O O O O O Si O O O O O O O O O O Si Si Si O O Si O O Si O O O Si O O O O O Hf O O Hf O O O O Hf O O O O O O O Hf O Hf O Hf O O Hf O O Hf Hf Hf Hf O Hf Hf O O Hf O O Hf O O O O O O Hf Hf O Hf O O O O O Hf Hf Hf O O Hf O Hf O O Hf O O O O Ac Ac Mg O O Ac O Ac O Ac Ac O O O O O Mg O", "tags": "1011010000011000100100010110010101111111100011011001010111101110100100012111122221221221111122111222111211122112121221212111211212122222122112221111111111111111111", "positions_angstrom": [[2.334, 6.697, 10.133], [8.428, 9.501, 7.242], [1.289, 2.557, 9.344], [4.378, 9.91, 17.336], [6.46, 1.243, 5.766], [3.975, 5.891, 11.969], [7.334, 5.438, 5.483], [0.918, 10.482, 6.28], [5.293, 10.36, 8.011], [8.407, 6.592, 5.941], [3.147, 2.494, 5.849], [8.751, 4.19, 13.072], [6.385, 8.009, 10.899], [2.041, 4.934, 5.819], [6.105, 4.55, 7.733], [6.341, 0.931, 7.358], [5.321, 0.155, 9.61], [0.314, 2.493, 8.093], [7.405, 8.448, 7.938], [1.883, 9.702, 10.236], [0.814, 1.424, 7.003], [8.409, 8.034, 5.111], [5.873, 8.886, 7.549], [4.711, 5.436, 9.659], [0.693, 5.272, 6.687], [5.886, 1.483, 10.364], [6.848, 8.807, 12.228], [3.574, 0.929, 5.894], [9.287, 2.164, 8.486], [5.39, 2.848, 9.613], [3.861, 0.274, 7.37], [2.724, 0.863, 12.168], [2.281, 0.068, 5.382], [0.624, 9.467, 9.178], [0.608, 6.614, 15.756], [4.025, 1.521, 12.989], [6.133, 4.159, 12.371], [0.854, 6.536, 9.443], [9.157, 1.42, 9.952], [5.469, 5.6, 12.546], [0.874, 9.25, 14.392], [7.872, 6.982, 7.433], [10.147, 10.115, 5.332], [5.003, 0.852, 5.096], [7.716, 7.434, 15.082], [0.092, 7.965, 9.524], [0.218, 3.897, 7.352], [9.974, 5.274, 13.123], [9.732, 9.159, 14.499], [9.927, 5.966, 5.916], [1.153, 6.205, 7.915], [4.827, 7.9, 10.373], [7.592, 0.254, 5.106], [1.439, 7.799, 14.967], [3.555, 4.084, 7.86], [7.525, 1.419, 10.347], [3.502, 8.899, 12.484], [6.558, 6.438, 11.493], [2.342, 9.763, 11.832], [6.264, 4.364, 6.101], [3.886, 6.556, 10.501], [9.918, 10.488, 9.695], [10.456, 5.334, 10.045], [4.898, 4.13, 8.773], [9.731, 2.387, 11.135], [6.743, 2.852, 5.651], [3.355, 4.049, 6.234], [3.374, 2.86, 13.586], [0.94, 9.397, 7.484], [4.732, 4.597, 5.546], [8.635, 9.6, 5.633], [7.355, 8.274, 9.595], [4.622, 9.497, 22.089], [1.083, 2.304, 16.171], [7.624, 2.031, 17.482], [5.983, 7.738, 19.589], [0.808, 3.936, 17.696], [7.391, 0.751, 23.848], [2.093, 9.496, 21.882], [0.851, 2.498, 23.471], [7.39, 7.753, 23.86], [5.348, 6.235, 14.002], [7.39, 4.246, 23.855], [4.947, 4.252, 23.897], [2.661, 0.973, 16.827], [4.947, 7.746, 23.9], [4.626, 2.5, 22.084], [8.547, 7.708, 20.234], [8.614, 0.613, 20.206], [8.492, 4.304, 20.214], [10.07, 2.472, 18.633], [9.375, 6.527, 12.287], [6.096, 2.498, 23.477], [9.869, 9.497, 22.092], [8.252, 5.617, 16.138], [6.112, 3.861, 19.432], [7.778, 2.453, 19.542], [4.949, 0.75, 23.9], [7.342, 6.006, 21.899], [6.094, 9.497, 23.48], [7.471, 6.011, 17.869], [9.545, 4.122, 16.668], [9.487, 1.789, 16.691], [0.846, 5.998, 23.473], [6.067, 0.572, 17.3], [4.451, 8.017, 18.346], [6.088, 1.131, 19.331], [3.508, 7.748, 22.368], [6.09, 5.999, 23.48], [9.679, 10.39, 17.032], [9.207, 1.86, 14.715], [8.755, 7.75, 22.382], [4.572, 2.031, 17.251], [7.34, 9.499, 21.895], [7.078, 5.687, 19.755], [4.625, 6.0, 22.08], [10.203, 4.252, 23.902], [9.89, 7.213, 16.667], [2.144, 7.751, 23.846], [6.786, 4.388, 15.546], [9.871, 6.001, 22.087], [4.331, 2.511, 19.354], [7.473, 9.238, 19.858], [3.453, 0.998, 20.25], [3.511, 4.249, 22.365], [7.024, 10.346, 15.569], [3.892, 6.015, 18.27], [2.097, 2.5, 21.882], [3.202, 7.808, 20.014], [2.144, 4.245, 23.84], [2.584, 5.887, 19.807], [3.513, 0.748, 22.366], [8.759, 4.25, 22.38], [10.204, 0.749, 23.9], [9.873, 2.502, 22.088], [0.849, 9.496, 23.472], [7.232, 9.388, 17.885], [8.761, 0.749, 22.377], [2.144, 0.746, 23.836], [4.745, 7.467, 16.39], [8.508, 9.007, 16.239], [2.095, 6.004, 21.887], [10.202, 7.746, 23.904], [7.346, 2.504, 21.893], [0.909, 5.315, 19.063], [5.101, 8.784, 14.334], [0.877, 2.176, 13.694], [8.495, 8.0, 13.266], [1.788, 10.421, 18.07], [4.716, 0.72, 14.207], [4.423, 5.219, 16.019], [2.4, 2.656, 18.318], [7.069, 2.588, 14.014], [3.513, 4.185, 20.287], [0.999, 0.865, 19.972], [8.159, 4.744, 10.74], [5.309, 1.556, 11.883], [10.143, 5.796, 14.66], [1.619, 5.48, 16.336], [0.987, 9.526, 12.764], [0.778, 4.445, 12.612], [0.795, 3.699, 10.742], [1.738, 10.446, 15.095]]}, "structure_after_r2SCAN": {"cell_angstrom": [10.5, 10.5, 29.0], "elements": "O O O O Si O O Si Si Si O O Si O O O O Si Si O O O O O Si Si O Si O O O O O Si Si Si O Si Si Si Si O O O O O O Si O O O O O O O O O O Si Si Si O O Si O O Si O O O Si O O O O O Hf O O Hf O O O O Hf O O O O O O O Hf O Hf O Hf O O Hf O O Hf Hf Hf Hf O Hf Hf O O Hf O O Hf O O O O O O Hf Hf O Hf O O O O O Hf Hf Hf O O Hf O Hf O O Hf O O O O Ac Ac Mg O O Ac O Ac O Ac Ac O O O O O Mg O", "tags": "1011010000011000100100010110010101111111100011011001010111101110100100012111122221221221111122111222111211122112121221212111211212122222122112221111111111111111111", "positions_angstrom": [[2.334, 6.714, 10.112], [8.428, 9.501, 7.242], [1.322, 2.548, 9.309], [4.408, 9.775, 17.059], [6.46, 1.243, 5.766], [3.987, 5.859, 11.907], [7.334, 5.438, 5.483], [0.918, 10.482, 6.28], [5.293, 10.36, 8.011], [8.407, 6.592, 5.941], [3.147, 2.494, 5.849], [8.78, 4.119, 13.005], [6.38, 8.013, 10.851], [2.041, 4.934, 5.819], [6.105, 4.55, 7.733], [6.341, 0.931, 7.358], [5.332, 0.153, 9.602], [0.314, 2.493, 8.093], [7.405, 8.448, 7.938], [1.93, 9.71, 10.128], [0.814, 1.424, 7.003], [8.409, 8.034, 5.111], [5.873, 8.886, 7.549], [4.708, 5.449, 9.617], [0.693, 5.272, 6.687], [5.889, 1.48, 10.354], [6.853, 8.813, 12.163], [3.574, 0.929, 5.894], [9.287, 2.164, 8.486], [5.394, 2.834, 9.583], [3.861, 0.274, 7.37], [2.752, 0.821, 12.084], [2.281, 0.068, 5.382], [0.627, 9.455, 9.159], [0.603, 6.58, 15.615], [4.002, 1.487, 12.958], [6.166, 4.116, 12.19], [0.852, 6.539, 9.443], [9.171, 1.4, 9.944], [5.499, 5.548, 12.442], [0.87, 9.182, 14.208], [7.872, 6.982, 7.433], [10.147, 10.115, 5.332], [5.003, 0.852, 5.096], [7.729, 7.364, 14.927], [0.084, 7.963, 9.514], [0.218, 3.897, 7.352], [9.972, 5.233, 13.013], [9.736, 9.099, 14.316], [9.927, 5.966, 5.916], [1.153, 6.205, 7.915], [4.845, 7.898, 10.273], [7.592, 0.254, 5.106], [1.439, 7.744, 14.801], [3.555, 4.084, 7.86], [7.532, 1.435, 10.352], [3.539, 8.836, 12.34], [6.553, 6.441, 11.417], [2.389, 9.722, 11.724], [6.264, 4.364, 6.101], [3.888, 6.577, 10.47], [9.915, 10.468, 9.674], [10.473, 5.309, 9.992], [4.898, 4.13, 8.773], [9.788, 2.35, 11.101], [6.743, 2.852, 5.651], [3.355, 4.049, 6.234], [3.375, 2.85, 13.521], [0.94, 9.397, 7.484], [4.732, 4.597, 5.546], [8.635, 9.6, 5.633], [7.38, 8.308, 9.575], [4.594, 9.36, 21.864], [1.054, 2.214, 15.973], [7.615, 1.925, 17.247], [5.959, 7.612, 19.352], [0.776, 3.83, 17.492], [7.363, 0.614, 23.624], [2.065, 9.359, 21.658], [0.823, 2.361, 23.246], [7.362, 7.616, 23.636], [5.402, 6.144, 13.903], [7.362, 4.109, 23.63], [4.919, 4.115, 23.672], [2.68, 0.888, 16.571], [4.919, 7.609, 23.675], [4.598, 2.363, 21.859], [8.539, 7.606, 20.022], [8.586, 0.489, 19.989], [8.466, 4.177, 19.996], [10.029, 2.378, 18.439], [9.34, 6.456, 12.153], [6.068, 2.361, 23.253], [9.841, 9.36, 21.867], [8.217, 5.502, 15.921], [6.088, 3.741, 19.195], [7.772, 2.323, 19.309], [4.92, 0.613, 23.675], [7.314, 5.869, 21.675], [6.066, 9.36, 23.256], [7.497, 5.905, 17.672], [9.533, 4.029, 16.449], [9.491, 1.674, 16.495], [0.817, 5.861, 23.249], [6.066, 0.47, 17.076], [4.404, 7.89, 18.125], [6.071, 1.025, 19.104], [3.479, 7.611, 22.144], [6.062, 5.862, 23.256], [9.719, 10.294, 16.873], [9.191, 1.696, 14.535], [8.726, 7.613, 22.157], [4.572, 1.936, 17.037], [7.312, 9.362, 21.671], [7.054, 5.539, 19.523], [4.596, 5.863, 21.856], [10.175, 4.115, 23.677], [9.915, 7.201, 16.539], [2.116, 7.614, 23.622], [6.76, 4.272, 15.395], [9.842, 5.864, 21.863], [4.306, 2.381, 19.142], [7.424, 9.096, 19.643], [3.451, 0.86, 20.031], [3.482, 4.112, 22.141], [7.05, 10.251, 15.365], [3.827, 5.883, 18.071], [2.069, 2.364, 21.658], [3.189, 7.662, 19.834], [2.116, 4.108, 23.615], [2.544, 5.757, 19.594], [3.484, 0.611, 22.141], [8.73, 4.113, 22.156], [10.176, 0.612, 23.675], [9.845, 2.365, 21.863], [0.821, 9.359, 23.248], [7.257, 9.3, 17.678], [8.733, 0.612, 22.153], [2.116, 0.609, 23.612], [4.781, 7.289, 16.253], [8.55, 8.908, 16.086], [2.066, 5.868, 21.662], [10.173, 7.609, 23.68], [7.318, 2.367, 21.669], [0.863, 5.196, 18.864], [5.157, 8.691, 14.296], [0.81, 2.093, 13.49], [8.494, 7.947, 13.129], [1.85, 10.286, 17.798], [4.658, 0.687, 14.19], [4.364, 5.013, 15.83], [2.389, 2.542, 18.096], [7.047, 2.427, 13.9], [3.483, 4.057, 20.07], [0.976, 0.696, 19.699], [8.138, 4.698, 10.666], [5.31, 1.526, 11.865], [10.107, 5.8, 14.531], [1.588, 5.415, 16.173], [1.0, 9.456, 12.584], [0.805, 4.443, 12.535], [0.864, 3.727, 10.69], [1.725, 10.392, 14.882]]}, "run_times": ["melt and quench of 2 cells with the learned potential PET-MAD, 64 runs (163 atoms): 2,132 to 4,833 s each on 4 vCPUs (AMD EPYC, Intel Xeon).", "r²SCAN relaxation, 127 runs (163 atoms): 269 to 2,180 s each on 16 vCPUs (AMD EPYC, Intel Xeon).", "HSE06 single point, 4 runs (163 atoms): 701 to 1,604 s each on 16 vCPUs (AMD EPYC, Intel Xeon)."]}